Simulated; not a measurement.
{"material": "amorphous Zr₀.₉Hf₀.₁O₁.₇₁N₀.₁₉ on AlGaAs₂", "family": "amorphous insulators on silicon, germanium and other cubic channels", "design": {"channel": "AlGaAs2", "host": "Zr", "guest": "Hf", "share": 0.1, "nitrogen": 0.1}, "what": "one periodic stack of amorphous Zr₀.₉Hf₀.₁O₁.₇₁N₀.₁₉ and AlGaAs₂(001), with two interfaces", "formula": "Al24Ga24Hf4Zr40As40N10O85", "method": "A stack is periodic, with two abrupt interfaces on AlGaAs₂(001), and has no native oxide, interlayer, hydrogen or fixed charge. Both of the channel's faces end in Al and Ga. The insulator has just enough extra anions to take the electrons of the faces' cut bonds. The channel is an unstrained, ordered cell of eight atoms, and not a random alloy. The insulator was melted and quenched between the faces by the learned potential PET-MAD, with every mass set to 25 u, under restraints that keep the channel whole, its back bonds free of anions, the anions apart and the film unpolarised. Then r²SCAN relaxed it for up to about eight steps at one k-point, with the channel's inner planes held, and lined up the two sides by the potentials at their atoms. The insulator's edges are medians over 6 cells of the glass alone, which PET-MAD quenched and r²SCAN relaxed. They are from PBE0 with 1/ε∞ of exact exchange, in one snapshot of PET-MAD's zero-point and 300 K vibrations. The channel's edges are HSE06's at r²SCAN's lattice, with the valence edge raised as spin–orbit coupling raises r²SCAN's. The code is our DFT code, but for the channel's lattice and spin–orbit shift and the glass's ε∞, which are VASP's.", "check_against_measurements": {"summary": "This method failed its check, against internal photoemission from one group on 12 channels and photoemission from seven groups on silicon. Between channels, a change in the insulator's conduction edge over the channel's valence edge was 0.68 eV off (root mean square), where 0.5 was allowed and predicting no change gives 0.70. A change of insulator was 0.69 eV off for electrons, against 0.64, and 0.87 for holes, against 0.92. Without silica, both were about twice as far off as predicting no change. Against internal photoemission, the conduction edges of insulators other than silica lay 0.5 eV too low on silicon, on average, and 0.5 eV too high on germanium. Barriers for holes were 0.7 eV too high on average, and Al₂O₃'s and HfO₂'s on silicon 0.9 to 2.3 eV too high. Nine of the alloy channels weren't compared, SiGe among them. The channel's gap, which the barrier for electrons subtracts, is unchecked, as are the density, the permittivity and the bonds.", "properties": {}}, "caveats": ["The potential feels no long-range field, and it sets where the ions near the interface end up, and so the interface's dipole. Melting eight pairs again in r²SCAN moved their mean barriers by up to 0.7 eV, and the standard errors leave that out.", "A stack has a gap if r²SCAN gives it over 0.3 eV at its one k-point. The others are averaged in, and the mean is unsound if they are the majority.", "By our own rule, a cell is partly crystallised if its cations' strongest Bragg peak is over half a perfect crystal's. Glassy ones have 0.15 to 0.4 of it, and some lie between.", "The hybrid's gaps of these glasses can miss those of real films by about 2 eV either way. Silica's is 9.9 eV against a measured 8.9 (Afanas'ev and Stesmans, 2000)."], "this_stack": {"electron_barrier_ev": 0.513, "hole_barrier_ev": 2.472, "r2scan_gap_at_one_k_point_ev": 1.651}, "mean_of_all_stacks": {"electron_barrier_ev": 0.636, "hole_barrier_ev": 2.348, "percent_with_a_gap": 100.0}, "partly_crystallised": false, "strongest_bragg_peak_of_the_cations": 0.272, "mean_atom_of_the_channel_faces": {"bonds_to_insulator_anions": 2.0, "bonds_to_insulator_cations": 0.062, "bonds_along_the_face": 0.0, "share_with_under_four_bonds": 0.062}, "largest_force_left_ev_angstrom": 0.115, "quench_ps": 13.8, "structure_from_learned_potential": {"lattice_angstrom": [[11.347, 0.0, 0.0], [0.0, 11.347, 0.0], [0.0, 0.0, 30.559]], "sites_fractional": [["Al", 0.0099, 0.0056, 0.4789], ["Ga", 0.2994, 0.2742, 0.4559], ["Al", 0.0374, 0.4847, 0.4707], ["Ga", 0.248, 0.7683, 0.4503], ["Al", 0.5246, 0.0339, 0.468], ["Ga", 0.7418, 0.2538, 0.4607], ["Al", 0.4781, 0.5325, 0.4773], ["Ga", 0.7366, 0.7154, 0.4645], ["As", 0.1365, 0.3684, 0.4154], ["As", 0.3881, 0.1184, 0.4146], ["As", 0.106, 0.8892, 0.4166], ["As", 0.3767, 0.631, 0.4162], ["As", 0.6223, 0.3954, 0.4206], ["As", 0.8882, 0.1277, 0.4245], ["As", 0.6272, 0.8751, 0.4251], ["As", 0.8946, 0.62, 0.4221], ["Al", 0.0007, 0.2486, 0.372], ["Ga", 0.248, 0.0015, 0.3708], ["Al", 0.996, 0.7498, 0.3712], ["Ga", 0.2521, 0.5023, 0.3702], ["Al", 0.5126, 0.2593, 0.372], ["Ga", 0.7551, 0.0019, 0.3756], ["Al", 0.5057, 0.7569, 0.3721], ["Ga", 0.7568, 0.5013, 0.3739], ["As", 0.1246, 0.125, 0.3249], ["As", 0.3754, 0.375, 0.3249], ["As", 0.1246, 0.625, 0.3249], ["As", 0.3754, 0.875, 0.3249], ["As", 0.6246, 0.125, 0.3249], ["As", 0.8754, 0.375, 0.3249], ["As", 0.6246, 0.625, 0.3249], ["As", 0.8754, 0.875, 0.3249], ["Al", 0.0, 0.0, 0.2785], ["Ga", 0.25, 0.25, 0.2785], ["Al", 0.0, 0.5, 0.2785], ["Ga", 0.25, 0.75, 0.2785], ["Al", 0.5, 0.0, 0.2785], ["Ga", 0.75, 0.25, 0.2785], ["Al", 0.5, 0.5, 0.2785], ["Ga", 0.75, 0.75, 0.2785], ["As", 0.1246, 0.375, 0.2321], ["As", 0.3754, 0.125, 0.2321], ["As", 0.1246, 0.875, 0.2321], ["As", 0.3754, 0.625, 0.2321], ["As", 0.6246, 0.375, 0.2321], ["As", 0.8754, 0.125, 0.2321], ["As", 0.6246, 0.875, 0.2321], ["As", 0.8754, 0.625, 0.2321], ["Al", 0.0, 0.25, 0.1857], ["Ga", 0.25, 0.0, 0.1857], ["Al", 0.0, 0.75, 0.1857], ["Ga", 0.25, 0.5, 0.1857], ["Al", 0.5, 0.25, 0.1857], ["Ga", 0.75, 0.0, 0.1857], ["Al", 0.5, 0.75, 0.1857], ["Ga", 0.75, 0.5, 0.1857], ["As", 0.1246, 0.125, 0.1392], ["As", 0.3754, 0.375, 0.1392], ["As", 0.1246, 0.625, 0.1392], ["As", 0.3754, 0.875, 0.1392], ["As", 0.6246, 0.125, 0.1392], ["As", 0.8754, 0.375, 0.1392], ["As", 0.6246, 0.625, 0.1392], ["As", 0.8754, 0.875, 0.1392], ["Al", 0.0055, 0.0013, 0.0917], ["Ga", 0.2508, 0.2459, 0.0912], ["Al", 0.9983, 0.5025, 0.0937], ["Ga", 0.2452, 0.753, 0.0911], ["Al", 0.4937, 0.0098, 0.0926], ["Ga", 0.7479, 0.2504, 0.089], ["Al", 0.5034, 0.499, 0.0901], ["Ga", 0.7495, 0.7457, 0.0942], ["As", 0.1179, 0.3724, 0.0504], ["As", 0.3813, 0.1352, 0.0385], ["As", 0.1232, 0.8799, 0.0396], ["As", 0.3763, 0.6316, 0.0463], ["As", 0.6167, 0.3706, 0.037], ["As", 0.8913, 0.1318, 0.0447], ["As", 0.6225, 0.8778, 0.0541], ["As", 0.8745, 0.6242, 0.0448], ["Al", 0.9999, 0.2711, 0.9936], ["Ga", 0.2729, 0.992, 0.9932], ["Al", 0.9567, 0.7827, 0.9999], ["Ga", 0.2556, 0.489, 0.0081], ["Al", 0.457, 0.2887, 0.981], ["Ga", 0.7608, 0.9898, 0.0123], ["Al", 0.4956, 0.7731, 0.0038], ["Ga", 0.7768, 0.4733, 0.9981], ["N", 0.1063, 0.0109, 0.832], ["O", 0.5134, 0.6514, 0.8142], ["Zr", 0.842, 0.3825, 0.9031], ["O", 0.7801, 0.0151, 0.8866], ["Zr", 0.7515, 0.9465, 0.7577], ["Zr", 0.8627, 0.7008, 0.7242], ["O", 0.275, 0.2412, 0.5154], ["O", 0.1897, 0.2828, 0.8654], ["O", 0.7709, 0.7502, 0.5253], ["O", 0.9111, 0.4371, 0.4959], ["Zr", 0.289, 0.4237, 0.5355], ["Zr", 0.0157, 0.3702, 0.8306], ["Zr", 0.7368, 0.1491, 0.6621], ["O", 0.7128, 0.4934, 0.5661], ["O", 0.512, 0.2459, 0.9283], ["Zr", 0.6354, 0.646, 0.9152], ["O", 0.9643, 0.6248, 0.6771], ["Zr", 0.4888, 0.0215, 0.8215], ["Zr", 0.151, 0.6213, 0.7705], ["Zr", 0.6215, 0.4384, 0.6229], ["N", 0.9065, 0.8838, 0.723], ["Zr", 0.2932, 0.3141, 0.8059], ["O", 0.7509, 0.5148, 0.938], ["Zr", 0.5661, 0.7262, 0.6583], ["Zr", 0.4873, 0.967, 0.7115], ["Zr", 0.5876, 0.7076, 0.7624], ["O", 0.0976, 0.2395, 0.9499], ["Zr", 0.1036, 0.1135, 0.8911], ["N", 0.9545, 0.2358, 0.8741], ["O", 0.9417, 0.8319, 0.6068], ["N", 0.4702, 0.3928, 0.6571], ["O", 0.4516, 0.7868, 0.7171], ["O", 0.5286, 0.5841, 0.7156], ["Zr", 0.5284, 0.9331, 0.5845], ["O", 0.4038, 0.5732, 0.5313], ["O", 0.911, 0.9516, 0.5165], ["O", 0.3986, 0.8727, 0.9766], ["O", 0.3969, 0.3977, 0.4789], ["Zr", 0.8708, 0.3933, 0.554], ["O", 0.6157, 0.3479, 0.8018], ["O", 0.8979, 0.2643, 0.7894], ["O", 0.4142, 0.0811, 0.7642], ["O", 0.2668, 0.8032, 0.5067], ["Zr", 0.6365, 0.111, 0.9173], ["O", 0.5658, 0.1225, 0.6111], ["O", 0.7419, 0.5863, 0.7662], ["Zr", 0.0344, 0.9651, 0.7654], ["Zr", 0.1786, 0.8479, 0.8377], ["Hf", 0.398, 0.4743, 0.7071], ["O", 0.0295, 0.4697, 0.8919], ["O", 0.5165, 0.9975, 0.8898], ["O", 0.2656, 0.3656, 0.5962], ["O", 0.3489, 0.9141, 0.842], ["O", 0.0085, 0.988, 0.9178], ["Zr", 0.8897, 0.4554, 0.6609], ["Zr", 0.1271, 0.2448, 0.6128], ["O", 0.3061, 0.9621, 0.6984], ["Zr", 0.1057, 0.6365, 0.9115], ["O", 0.9912, 0.7364, 0.9471], ["Zr", 0.8135, 0.8971, 0.5639], ["O", 0.5048, 0.7845, 0.5471], ["N", 0.7122, 0.2609, 0.8822], ["O", 0.5295, 0.9069, 0.6507], ["O", 0.2542, 0.6744, 0.8198], ["Hf", 0.8583, 0.6568, 0.8249], ["O", 0.1487, 0.8252, 0.7702], ["O", 0.7309, 0.5333, 0.6643], ["O", 0.0948, 0.064, 0.7171], ["O", 0.7674, 0.3127, 0.6299], ["O", 0.6828, 0.291, 0.7218], ["Zr", 0.8224, 0.1491, 0.8405], ["O", 0.6713, 0.7942, 0.6025], ["O", 0.7606, 0.7875, 0.7911], ["O", 0.1133, 0.8142, 0.6627], ["O", 0.2245, 0.7817, 0.9003], ["O", 0.0052, 0.2914, 0.5708], ["O", 0.5645, 0.9016, 0.7747], ["O", 0.4518, 0.1496, 0.689], ["O", 0.6744, 0.0036, 0.552], ["O", 0.1828, 0.6638, 0.5884], ["Zr", 0.774, 0.4078, 0.7688], ["O", 0.8769, 0.0195, 0.7952], ["O", 0.4698, 0.7324, 0.8989], ["Zr", 0.2739, 0.1411, 0.7179], ["O", 0.6696, 0.0794, 0.976], ["O", 0.1516, 0.499, 0.5086], ["O", 0.1372, 0.5346, 0.9654], ["N", 0.9136, 0.4172, 0.7267], ["O", 0.2587, 0.0216, 0.9311], ["O", 0.2487, 0.2475, 0.67], ["O", 0.7579, 0.2654, 0.5266], ["Hf", 0.375, 0.8868, 0.9101], ["O", 0.6003, 0.6988, 0.9732], ["Zr", 0.3907, 0.6054, 0.8586], ["O", 0.0685, 0.0785, 0.6269], ["O", 0.5448, 0.5069, 0.8898], ["Zr", 0.1986, 0.3842, 0.9254], ["O", 0.2541, 0.5398, 0.8947], ["O", 0.9998, 0.7518, 0.8615], ["O", 0.2823, 0.1405, 0.5947], ["Zr", 0.4124, 0.2419, 0.628], ["N", 0.3309, 0.3802, 0.9694], ["O", 0.6557, 0.049, 0.7127], ["Zr", 0.3304, 0.7362, 0.5609], ["O", 0.8157, 0.0185, 0.6281], ["O", 0.5493, 0.6004, 0.6111], ["O", 0.16, 0.2396, 0.7635], ["O", 0.8449, 0.8786, 0.9768], ["O", 0.7694, 0.7311, 0.8835], ["O", 0.8829, 0.1386, 0.6979], ["O", 0.3785, 0.7311, 0.6368], ["Zr", 0.6105, 0.1822, 0.5458], ["Zr", 0.0331, 0.6836, 0.6178], ["Zr", 0.6335, 0.6559, 0.5537], ["Zr", 0.9775, 0.966, 0.658], ["O", 0.025, 0.3199, 0.662], ["O", 0.4364, 0.2038, 0.834], ["O", 0.1363, 0.0424, 0.5065], ["O", 0.3439, 0.9163, 0.5792], ["O", 0.9471, 0.5273, 0.5998], ["O", 0.691, 0.7743, 0.7068], ["O", 0.4642, 0.0472, 0.5229], ["O", 0.8852, 0.3582, 0.9713], ["O", 0.5196, 0.3167, 0.5743], ["O", 0.6166, 0.1526, 0.478], ["Zr", 0.8904, 0.8666, 0.9094], ["N", 0.3947, 0.3348, 0.7497], ["O", 0.6113, 0.614, 0.4874], ["O", 0.1573, 0.4551, 0.7982], ["N", 0.8536, 0.4696, 0.8369], ["O", 0.3922, 0.432, 0.8374], ["O", 0.2558, 0.609, 0.7147], ["Hf", 0.548, 0.2311, 0.7557], ["Zr", 0.9993, 0.2578, 0.7238], ["Zr", 0.5418, 0.3407, 0.8639], ["O", 0.6483, 0.1045, 0.8026], ["Zr", 0.2823, 0.0585, 0.5383], ["Zr", 0.2786, 0.7844, 0.6843], ["N", 0.9764, 0.6544, 0.7749]]}, "structure_after_r2scan": {"lattice_angstrom": [[11.347, 0.0, 0.0], [0.0, 11.347, 0.0], [0.0, 0.0, 30.559]], "sites_fractional": [["Al", 0.0045, 0.0017, 0.4791], ["Ga", 0.2936, 0.2739, 0.456], ["Al", 0.0272, 0.4835, 0.4698], ["Ga", 0.2413, 0.763, 0.4504], ["Al", 0.52, 0.0333, 0.4676], ["Ga", 0.7399, 0.2511, 0.4619], ["Al", 0.4688, 0.5324, 0.4782], ["Ga", 0.7289, 0.7136, 0.4651], ["As", 0.1322, 0.3681, 0.4155], ["As", 0.3835, 0.1188, 0.4147], ["As", 0.1023, 0.8868, 0.4167], ["As", 0.3729, 0.6304, 0.4161], ["As", 0.6207, 0.3921, 0.4216], ["As", 0.8856, 0.127, 0.425], ["As", 0.6247, 0.8742, 0.4251], ["As", 0.8886, 0.6199, 0.4227], ["Al", 0.9989, 0.2472, 0.3721], ["Ga", 0.2462, 0.9991, 0.371], ["Al", 0.9938, 0.7477, 0.3712], ["Ga", 0.2495, 0.5004, 0.3703], ["Al", 0.5109, 0.2579, 0.3723], ["Ga", 0.7544, 0.0016, 0.3758], ["Al", 0.5038, 0.7561, 0.3723], ["Ga", 0.7539, 0.499, 0.374], ["As", 0.1246, 0.125, 0.3249], ["As", 0.3754, 0.375, 0.3249], ["As", 0.1246, 0.625, 0.3249], ["As", 0.3754, 0.875, 0.3249], ["As", 0.6246, 0.125, 0.3249], ["As", 0.8754, 0.375, 0.3249], ["As", 0.6246, 0.625, 0.3249], ["As", 0.8754, 0.875, 0.3249], ["Al", 0.0, 0.0, 0.2785], ["Ga", 0.25, 0.25, 0.2785], ["Al", 0.0, 0.5, 0.2785], ["Ga", 0.25, 0.75, 0.2785], ["Al", 0.5, 0.0, 0.2785], ["Ga", 0.75, 0.25, 0.2785], ["Al", 0.5, 0.5, 0.2785], ["Ga", 0.75, 0.75, 0.2785], ["As", 0.1246, 0.375, 0.2321], ["As", 0.3754, 0.125, 0.2321], ["As", 0.1246, 0.875, 0.2321], ["As", 0.3754, 0.625, 0.2321], ["As", 0.6246, 0.375, 0.2321], ["As", 0.8754, 0.125, 0.2321], ["As", 0.6246, 0.875, 0.2321], ["As", 0.8754, 0.625, 0.2321], ["Al", 0.0, 0.25, 0.1857], ["Ga", 0.25, 0.0, 0.1857], ["Al", 0.0, 0.75, 0.1857], ["Ga", 0.25, 0.5, 0.1857], ["Al", 0.5, 0.25, 0.1857], ["Ga", 0.75, 0.0, 0.1857], ["Al", 0.5, 0.75, 0.1857], ["Ga", 0.75, 0.5, 0.1857], ["As", 0.1246, 0.125, 0.1392], ["As", 0.3754, 0.375, 0.1392], ["As", 0.1246, 0.625, 0.1392], ["As", 0.3754, 0.875, 0.1392], ["As", 0.6246, 0.125, 0.1392], ["As", 0.8754, 0.375, 0.1392], ["As", 0.6246, 0.625, 0.1392], ["As", 0.8754, 0.875, 0.1392], ["Al", 0.0068, 0.999, 0.0918], ["Ga", 0.2517, 0.2441, 0.0915], ["Al", 0.9993, 0.5007, 0.0935], ["Ga", 0.2459, 0.7511, 0.0917], ["Al", 0.495, 0.0078, 0.0924], ["Ga", 0.748, 0.2483, 0.0896], ["Al", 0.5038, 0.497, 0.0901], ["Ga", 0.7511, 0.7429, 0.0945], ["As", 0.1165, 0.3671, 0.0503], ["As", 0.3791, 0.1297, 0.0379], ["As", 0.1225, 0.874, 0.0397], ["As", 0.3731, 0.6265, 0.0464], ["As", 0.6141, 0.364, 0.0372], ["As", 0.8892, 0.1273, 0.0451], ["As", 0.6217, 0.8724, 0.0543], ["As", 0.8718, 0.6177, 0.0445], ["Al", 0.998, 0.263, 0.9941], ["Ga", 0.2706, 0.9847, 0.9929], ["Al", 0.9575, 0.774, 0.0005], ["Ga", 0.2532, 0.4831, 0.0077], ["Al", 0.4547, 0.2806, 0.9814], ["Ga", 0.7612, 0.9825, 0.0125], ["Al", 0.493, 0.7669, 0.0049], ["Ga", 0.7742, 0.4649, 0.9983], ["N", 0.0984, 0.9994, 0.8329], ["O", 0.4667, 0.636, 0.8036], ["Zr", 0.8363, 0.3697, 0.9039], ["O", 0.7753, 0.0028, 0.8873], ["Zr", 0.7419, 0.9372, 0.7589], ["Zr", 0.8536, 0.6911, 0.7254], ["O", 0.2666, 0.2402, 0.5153], ["O", 0.1842, 0.27, 0.8659], ["O", 0.7653, 0.7468, 0.5253], ["O", 0.9034, 0.4298, 0.4955], ["Zr", 0.2767, 0.4218, 0.5356], ["Zr", 0.0123, 0.3594, 0.8323], ["Zr", 0.7275, 0.1408, 0.6622], ["O", 0.7074, 0.4884, 0.5664], ["O", 0.509, 0.2372, 0.9285], ["Zr", 0.631, 0.6367, 0.9163], ["O", 0.957, 0.6165, 0.6789], ["Zr", 0.4826, 0.0093, 0.8216], ["Zr", 0.1413, 0.6087, 0.7718], ["Zr", 0.6145, 0.4314, 0.6232], ["N", 0.8974, 0.8733, 0.7234], ["Zr", 0.2873, 0.3004, 0.8057], ["O", 0.7421, 0.502, 0.9385], ["Zr", 0.5577, 0.7176, 0.6585], ["Zr", 0.4798, 0.9576, 0.7116], ["Zr", 0.5777, 0.6969, 0.762], ["O", 0.0955, 0.2294, 0.9508], ["Zr", 0.1013, 0.1016, 0.8921], ["N", 0.9495, 0.2252, 0.8753], ["O", 0.9336, 0.8259, 0.6078], ["N", 0.4645, 0.3836, 0.6582], ["O", 0.4452, 0.7775, 0.7161], ["O", 0.5233, 0.5767, 0.713], ["Zr", 0.5219, 0.9267, 0.5851], ["O", 0.3927, 0.5705, 0.5315], ["O", 0.9047, 0.9496, 0.5169], ["O", 0.3965, 0.865, 0.9765], ["O", 0.3889, 0.3975, 0.4791], ["Zr", 0.8661, 0.3895, 0.5545], ["O", 0.6113, 0.3352, 0.8037], ["O", 0.8951, 0.2532, 0.7903], ["O", 0.4081, 0.0711, 0.7643], ["O", 0.26, 0.7978, 0.5068], ["Zr", 0.6331, 0.0983, 0.9175], ["O", 0.5631, 0.1164, 0.6126], ["O", 0.7305, 0.5748, 0.7689], ["Zr", 0.0271, 0.9504, 0.7663], ["Zr", 0.174, 0.8371, 0.8386], ["Hf", 0.3926, 0.4658, 0.7082], ["O", 0.0283, 0.4606, 0.891], ["O", 0.5115, 0.9861, 0.8898], ["O", 0.2557, 0.3617, 0.5961], ["O", 0.3429, 0.9022, 0.8421], ["O", 0.0024, 0.9802, 0.9188], ["Zr", 0.8826, 0.4469, 0.6624], ["Zr", 0.1204, 0.24, 0.614], ["O", 0.2979, 0.9501, 0.6992], ["Zr", 0.1038, 0.6269, 0.9107], ["O", 0.9926, 0.7277, 0.9478], ["Zr", 0.8083, 0.8932, 0.5645], ["O", 0.4978, 0.7784, 0.5479], ["N", 0.7085, 0.2485, 0.8824], ["O", 0.5225, 0.8994, 0.6507], ["O", 0.2267, 0.6554, 0.8259], ["Hf", 0.8497, 0.647, 0.8263], ["O", 0.1454, 0.8126, 0.7711], ["O", 0.7248, 0.5256, 0.6643], ["O", 0.0855, 0.0515, 0.7182], ["O", 0.7609, 0.3054, 0.6311], ["O", 0.676, 0.2798, 0.7234], ["Zr", 0.8211, 0.135, 0.8417], ["O", 0.6653, 0.7883, 0.6027], ["O", 0.7511, 0.7765, 0.7917], ["O", 0.1058, 0.8063, 0.6637], ["O", 0.2203, 0.7744, 0.9017], ["O", 0.0007, 0.2877, 0.5709], ["O", 0.5553, 0.889, 0.7751], ["O", 0.441, 0.136, 0.6881], ["O", 0.6672, 0.9978, 0.5522], ["O", 0.1734, 0.6606, 0.5885], ["Zr", 0.7685, 0.3967, 0.7714], ["O", 0.8706, 0.0078, 0.7953], ["O", 0.4677, 0.722, 0.8967], ["Zr", 0.2666, 0.1279, 0.7173], ["O", 0.6676, 0.069, 0.976], ["O", 0.1417, 0.4993, 0.5073], ["O", 0.1319, 0.5229, 0.965], ["N", 0.9045, 0.4066, 0.7278], ["O", 0.2549, 0.0129, 0.9307], ["O", 0.2428, 0.2392, 0.6706], ["O", 0.754, 0.2598, 0.5277], ["Hf", 0.3717, 0.8757, 0.9103], ["O", 0.5958, 0.6923, 0.9737], ["Zr", 0.3855, 0.5911, 0.8589], ["O", 0.062, 0.0727, 0.6275], ["O", 0.5446, 0.5018, 0.8854], ["Zr", 0.1958, 0.3741, 0.9261], ["O", 0.2546, 0.5311, 0.8978], ["O", 0.991, 0.7416, 0.863], ["O", 0.2755, 0.1371, 0.5945], ["Zr", 0.4064, 0.2335, 0.6289], ["N", 0.3302, 0.3734, 0.9693], ["O", 0.6478, 0.0393, 0.7131], ["Zr", 0.3219, 0.7324, 0.5615], ["O", 0.8092, 0.0134, 0.6278], ["O", 0.5424, 0.5926, 0.6109], ["O", 0.1573, 0.2255, 0.7629], ["O", 0.8445, 0.8688, 0.9779], ["O", 0.7622, 0.7224, 0.8844], ["O", 0.8763, 0.1285, 0.6978], ["O", 0.3701, 0.7245, 0.6367], ["Zr", 0.6071, 0.1755, 0.5465], ["Zr", 0.0251, 0.6781, 0.6192], ["Zr", 0.6289, 0.6517, 0.5546], ["Zr", 0.9704, 0.9609, 0.659], ["O", 0.0191, 0.3125, 0.6638], ["O", 0.4345, 0.191, 0.8335], ["O", 0.132, 0.0372, 0.5062], ["O", 0.3387, 0.9142, 0.5785], ["O", 0.9402, 0.5202, 0.6012], ["O", 0.6823, 0.763, 0.7074], ["O", 0.4591, 0.0466, 0.5224], ["O", 0.8823, 0.3492, 0.9717], ["O", 0.5161, 0.3091, 0.5757], ["O", 0.6149, 0.1491, 0.4781], ["Zr", 0.8883, 0.855, 0.9106], ["N", 0.3927, 0.3268, 0.7511], ["O", 0.6034, 0.6123, 0.4881], ["O", 0.1511, 0.4388, 0.7972], ["N", 0.8482, 0.4583, 0.8376], ["O", 0.3826, 0.415, 0.8409], ["O", 0.2504, 0.5991, 0.7164], ["Hf", 0.5438, 0.2205, 0.7581], ["Zr", 0.9915, 0.2458, 0.7248], ["Zr", 0.5349, 0.3288, 0.8655], ["O", 0.6443, 0.0892, 0.8029], ["Zr", 0.2771, 0.0575, 0.5379], ["Zr", 0.2706, 0.7732, 0.6855], ["N", 0.9672, 0.6457, 0.7763]]}, "definitions": "The barrier for holes is the channel's valence edge less the insulator's, and that for electrons is the insulator's conduction edge less the channel's. By our own rule, the glass's valence edge passes over one filled level for every 20 anions, which in oxides usually puts it 0.2 to 0.7 eV under the highest, and with nitrogen can put it further. Its conduction edge passes over up to as many empty levels that are spread over fewer than ten atoms.", "run_times": ["r²SCAN and HSE06 on the channel's crystal in our DFT code (8 atoms): 41 s on 16 vCPUs (AMD EPYC).", "melt, quench and vibrations of the glass with PET-MAD, 6 runs (99 atoms): 1,771 to 2,598 s each on 4 vCPUs (AMD EPYC).", "r²SCAN relaxation of the glass in our DFT code, 6 runs (99 atoms): 144 to 706 s each on 16 vCPUs (AMD EPYC, Intel Xeon).", "levels of the glass in our DFT code, once with HSE06 and twice with dielectric-dependent PBE0, 6 runs (99 atoms): 232 to 446 s each on 16 vCPUs (AMD EPYC, Intel Xeon).", "melt and quench of the insulator on the channel with PET-MAD, 10 runs (227 atoms): 997 to 1,255 s each on 16 vCPUs (AMD EPYC).", "r²SCAN relaxation of the stack in our DFT code, 10 runs (227 atoms): 171 to 513 s each on 16 vCPUs (AMD EPYC, Intel Xeon)."]}